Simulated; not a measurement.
{"formula": "CaSO4", "space_group": "Pnma", "property": "band gap", "method": {"name": "HSE06, without phonons or spin–orbit coupling, but for the values that name the coupling", "program": "dft"}, "notes": ["HSE06's band edges were sought on its k-mesh, at points where the ground state's bands lie at or near their edges, and where its own levels pointed to a narrower gap. So a place that symmetry doesn't fix is usually taken from those bands, and is only rough.", "Coordinates of k are in the reciprocal axes of the conventional cell.", "The remaining notes are on the crystal's structure and ground state.", "A crystal with this formula and space group has been made, but this one began from another, predicted structure, and needn't have the same arrangement of atoms."], "caution": "The crystal's structure or ground state is in some doubt; see the notes after the results.", "values": {"band_gap_eV": 8.14, "gap_type": "indirect, but nearly direct", "valence_top_at": "near k = (0, 0, 0.18)", "conduction_bottom_at": "Γ", "least_direct_gap_eV": 8.17, "least_direct_gap_at": "Γ", "band_gap_with_spin_orbit_eV": 8.14}, "structure": {"cell": {"a": 7.811, "b": 5.299, "c": 6.825}, "sites": [["Ca", "4c", 0.1923, 0.25, 0.1784], ["S", "4c", 0.0531, 0.25, 0.6772], ["O", "4c", 0.1992, 0.25, 0.5401], ["O", "4c", 0.3885, 0.25, 0.9251], ["O", "8d", 0.0638, 0.0208, 0.8029]], "relaxed_in": "r²SCAN", "starting_structure": "a calculated one from the Alexandria database"}, "ground_state": {"method": "r²SCAN", "program": "dft", "energy_above_hull_meV_per_atom": 44, "band_gap_eV": 6.97, "magnetic_order": "none"}, "notes_on_the_results": {"notes": ["At their nearest, the two edges' k-points lie 0.17 Å⁻¹ apart.", "Spin–orbit coupling doesn't change the gap in r²SCAN on this structure, and so is taken not to change HSE06's.", "The remaining notes are on the crystal's structure and ground state.", "The crystal's relaxation moved far from the starting structure.", "The crystal lies 44 meV per atom above another structure of this formula, a measured one (COD 9017811) in space group Cmcm."], "on_the_method": {"known_error": "In our tests on 19 crystals other than halides to which it gave over 6 eV, HSE06 missed the measured gap, mostly an edge of absorption, by 0.65 eV on average, and was usually too narrow."}}, "run_times": {"this_property": ["HSE06 single point with band energies (24 atoms, 24 k-points, bands at 7 k-points): 28 s on 16 vCPUs (Intel Xeon).", "r²SCAN+SOC single point with band energies (24 atoms, 36 k-points, with a search for the band edges over many further k-points): 18 s on 16 vCPUs (Intel Xeon).", "Together these used 12 vCPU-minutes.", "Of these, the runs added for a study of the band edges with spin–orbit coupling (methods run: r²SCAN+SOC) used 4.8 vCPU-minutes.", "A calculation may also rest on runs that weren't added for it."]}}